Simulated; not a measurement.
{"formula": "LaAu", "space_group": "Pnma", "property": "surface energy and work function", "of": {"face": "(0 0 1)", "termination": "LaAu, with LaAu at 1.21 Å beneath it as cut"}, "method": {"name": "r²SCAN on a slab", "program": "dft", "known_error": "In our r²SCAN tests, work functions were 0.2 eV too low on average and up to 0.7 (37 faces of 16 crystals), and five elements' mean surface energies within 21% of measurement; compounds' are untested."}, "notes": ["The surface stress is rough: in our test on one face of a metal, it went from 0.8 to 1.9 N/m with the mesh and the thickness.", "The cut breaks 16.1 La–Au (3.14 to 3.22 Å), 10.7 La–La (3.96 Å) and 5.4 Au–Au (3.08 Å) bonds per nm², for the two new faces together.", "The slab is bare and stoichiometric. A learned potential (PET-OMat) chose its cut and starting positions, from which r²SCAN relaxed it. A reconstruction may have been missed, and no other thickness was tried.", "The values leave out spin–orbit coupling."], "structure": {"cell": {"a": 7.647, "b": 4.874, "c": 5.928}, "sites": [["La", "4c", 0.1873, 0.25, 0.1455], ["Au", "4c", 0.0406, 0.25, 0.6504]], "relaxed_in": "r²SCAN", "starting_structure": "a calculated one from the Materials Project", "slab": {"atoms": 24, "thickness_A": 17.8, "surface_cell": {"a": 4.87, "b": 7.65, "gamma": 90.0}}}, "values": {"surface_energy_J_per_m2": 0.92, "work_function_eV": 2.84, "tensile_surface_stress_averaged_over_directions_N_per_m": 0.9, "outer_atoms_move_out_from_slab_middle_A": {"Au": -0.25, "La": -0.09}}, "ground_state": {"method": "r²SCAN", "program": "dft", "energy_above_hull_meV_per_atom": 0, "magnetic_order": "none"}, "run_times": {"this_property": ["The learned potential PET-OMat, first guess at the structure, which DFT may not use (8 atoms): 8 s on 4 vCPUs (AMD EPYC).", "The learned potential PET-OMat, screening and relaxations of candidate slabs, 3 runs (at most 112 atoms): from 38 s (1 face) to 3.0 min (13 faces) on 16 vCPUs (AMD EPYC), summing to 4.2 min.", "r²SCAN relaxation in a fixed cell, 4 runs (cell with vacuum): from 27 s (16 atoms, 56 k-points, 4 steps) to 49 s (32 atoms, 21 k-points, 4 steps) on 16 vCPUs (AMD EPYC), summing to 2.8 min.", "r²SCAN single point, 7 runs: from 16 s (8 atoms, 1,056 k-points) to 60 s (32 atoms, 50 k-points, cell with vacuum) on 16 vCPUs (AMD EPYC), summing to 4.3 min.", "Together these used 3.0 vCPU-hours.", "These runs were for 4 cuts of its faces together."]}}